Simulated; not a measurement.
{"formula": "InAlSb2", "space_group": "P-4m2", "property": "point defect", "of": {"defect": "Sb on In's site"}, "method": {"name": "HSE06 supercell at one k-point, with the atoms held where r²SCAN+rVV10 left them after a search in PBEsol, and corrected for its size", "program": "VASP 6.6.1, with our DFT code for the band gap and the permittivities, and pydefect 0.10.1 for the correction", "known_error": "This sort of defect wasn't checked systematically, but donors' levels deeper than 0.1 eV were 0.3 eV from measured ones on average, and anion vacancies' 0.5 eV."}, "notes": ["Charges from +2 to 0 were calculated, in a supercell of 48 atoms whose images lie 11.8 Å apart. There, at one mean-value k-point, away from Γ, VASP relaxed ten defect structures with PBEsol, and then, with r²SCAN+rVV10, the best at each charge that the defect held. A relaxation stops, often at its first step in the second functional, once it is predicted to gain under 4 meV more in the first or 8 meV in the second, and that gain is counted. One that runs out of steps may have up to 50 meV left. The size correction (after Kumagai and Oba) uses a static permittivity of 13.5 to 13.8 by axis.", "Only the nearest neighbours are listed, so longer bonds may be left out.", "The remaining notes are on the crystal's structure and ground state.", "Without spin–orbit coupling, a narrow gap in r²SCAN+rVV10 of a compound of Sb, Te, Hg or Tl can be too wide as well as too narrow.", "With spin–orbit coupling a gap in r²SCAN+rVV10 is usually too narrow, so it needn't be nearer the real one than the gap without."], "caution": "Some of these results are doubtful; see the notes after them.", "structure": {"cell": {"a": 4.476, "c": 6.34}, "sites": [["In", "1a", 0, 0, 0], ["Al", "1c", 0.5, 0.5, 0.5], ["Sb", "2g", 0, 0.5, 0.2669]], "relaxed_in": "r²SCAN+rVV10", "starting_structure": "a calculated one from the Materials Project"}, "values": {"host_band_gap_eV": 1.26, "stable_charges": [2, 1, 0], "further_charges_may_be_stable": true, "transition_levels": [{"charges": "+2/+1", "above_valence_band_eV": 0.38, "below_conduction_band_eV": 0.88}, {"charges": "+1/0", "above_valence_band_eV": 0.74, "below_conduction_band_eV": 0.52}]}, "ground_state": {"method": "r²SCAN+rVV10", "program": "our DFT code", "energy_above_hull_meV_per_atom": 8, "magnetic_order": "none"}, "notes_on_the_results": {"notes": ["VASP then ran HSE06 on three of the defect's structures and on the perfect cell, with the atoms held. Those are the states that were stable in r²SCAN or might become so, and the hybrid hasn't tested any other charge. The valence-band top is the perfect cell's highest level, moved by r²SCAN's step from its k-point to the true top, and the gap of 1.3 eV is HSE06's by our DFT code. These values leave out spin–orbit coupling, which narrows the ground state's gap by 0.22 eV.", "As the Fermi level rises through the gap, the defect's charge goes from +2 to +1, then 0. (+2/+1) lies 0.38 eV above the valence-band top and 0.88 eV below the conduction-band bottom. (+1/0) lies 0.74 eV above the valence-band top and 0.52 eV below the conduction-band bottom. No negative state was found to be stable in the gap.", "Counting from the valence-band top, the study from r²SCAN+rVV10's energies, in the same gap, has (+2/+1) at 0.25 eV; (+1/0) at 0.65 eV.", "At a charge of +2, it has 4 Sb at 2.85 Å, where In had 4 Sb at 2.81 Å. At a charge of +1, with one unpaired electron and 79% of the atoms' spin on five Sb, it has 4 Sb at 2.89 Å, where In had 4 Sb at 2.81 Å. At a charge of 0, it has 4 Sb at 2.93 Å, where In had 4 Sb at 2.81 Å.", "No run was made at a negative charge, since the search stops where PBEsol shows no level of the defect's own for more electrons, so such a state isn't ruled out.", "The remaining notes are on the crystal's structure and ground state.", "The crystal lies 8 meV per atom above another structure of this formula, one from Alexandria in space group I-42d."]}, "run_times": {"this_property": ["Our DFT code, r²SCAN single point, 2 runs (4 atoms): 3 s (294 k-points) and 6 s (72 k-points) on 4 vCPUs.", "Our DFT code, r²SCAN single point with band energies, 3 runs (4 atoms): from 4 s (245 k-points, bands at 4 k-points) to 13 s (72 k-points, bands at 66 k-points) on 4 vCPUs (Intel Xeon), summing to 27 s.", "Our DFT code, HSE06 single point with band energies (4 atoms, 108 k-points, bands at 2 k-points): 17 s on 16 vCPUs (AMD EPYC).", "Our DFT code, r²SCAN DFPT Γ-point phonons, permittivity and Born charges with their ground state (4 atoms, 245 k-points, further k-points of its own for the field's response): 78 s on 4 vCPUs (Intel Xeon Platinum 8488C).", "pydefect, finite-size charge corrections, 9 runs: 2 to 3 s each on 4 vCPUs, summing to 19 s.", "Its runs, timed or not, include those on the perfect crystal, and the semilocal search for the defect's structures."]}}